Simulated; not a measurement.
{"formula": "CsNbS4", "space_group": "C2/c", "property": "electric field gradients and quadrupole couplings", "method": {"name": "r²SCAN+rVV10", "program": "dft", "known_error": "In our tests on 74 crystals, 83 quadrupole couplings of various elements lay typically 10% from the measured ones, and within 25% four times in five, though small ones can be far off."}, "notes": ["The gradients are for atoms at rest. Vzz is the tensor's principal value of largest size. A coupling is the size of eQVzz/h, for the isotope's tabulated quadrupole moment Q (Stone, IAEA, INDC(NDS)-0833, 2021). A site's number counts its element's sites in the structure's order.", "The remaining notes are on the crystal's structure and ground state.", "The gap in r²SCAN+rVV10 is typically 20 to 30% too narrow, by our tests."], "caution": "Some of these results are doubtful; see the notes after them.", "structure": {"cell": {"a": 8.286, "b": 14.267, "c": 6.572, "beta": 89.56}, "sites": [["Cs", "4e", 0, 0.1325, 0.25], ["Nb", "4e", 0, 0.5542, 0.25], ["S", "8f", 0.0853, 0.2943, 0.8634], ["S", "8f", 0.1971, 0.4928, 0.0276]], "relaxed_in": "r²SCAN+rVV10", "starting_structure": "a calculated one from the Alexandria database"}, "values": {"sites": {"Cs": {"Vzz_1e21_V_per_m2": -3.41, "asymmetry": 0.51, "isotope": "133Cs", "quadrupole_coupling_size_MHz": 0.283, "highest_NQR_line_MHz": 0.059}, "Nb": {"Vzz_1e21_V_per_m2": -3.79, "asymmetry": 0.82, "Vzz_axis": "at 65° to its shortest bond (to S)", "isotope": "93Nb", "quadrupole_coupling_size_MHz": 29.3, "highest_NQR_line_MHz": 4.6}, "S1": {"Vzz_1e21_V_per_m2": 21.8, "asymmetry": 0.49, "isotope": "33S", "quadrupole_coupling_size_MHz": 36.5, "highest_NQR_line_MHz": 19.0}, "S2": {"Vzz_1e21_V_per_m2": -4.79, "asymmetry": 0.77, "isotope": "33S", "quadrupole_coupling_size_MHz": 8.04, "highest_NQR_line_MHz": 4.4}}}, "ground_state": {"method": "r²SCAN+rVV10", "program": "dft", "energy_above_hull_meV_per_atom": 71, "magnetic_order": "none"}, "notes_on_the_results": {"notes": ["By Löwdin's projections, Nb's d orbitals hold 3.81 electrons, and dxy + dx²−y² − (dxz + dyz)/2 − dz² is −0.02, with z along the axis of Vzz. These counts move charge from anions to cations, so they compare only between sites with like neighbours, and to about 0.03 electron. A positive imbalance makes Vzz more positive, but uneven p orbitals, which aren't counted, often outweigh it.", "Where the asymmetry is near 1, Vzz's sign and axis say little."]}, "run_times": {"this_property": ["r²SCAN+rVV10 single point with electric field gradients (12 atoms, 96 k-points): 11 s on 16 vCPUs (Intel Xeon).", "r²SCAN+rVV10 single point (12 atoms, 96 k-points): 19 s on 16 vCPUs (Intel Xeon).", "Together these used 8.0 vCPU-minutes."]}}